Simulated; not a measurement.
{"formula": "Sr4SeS3", "space_group": "C2/m", "property": "point defect", "of": {"defect": "F on Se's site"}, "method": {"name": "DD-RSH-CAM supercell at one k-point, with the atoms held where r²SCAN+rVV10 left them after a search in PBEsol, and corrected for its size", "program": "VASP 6.6.1, with our DFT code for the band gap and the permittivities, and pydefect 0.10.1 for the correction", "known_error": "Seventeen donors' levels were 0.19 eV from measured ones on average, but the six deeper than 0.1 eV were 0.4 off and the worst 1.7."}, "notes": ["Charges from +1 to −1 were calculated, in a supercell of 48 atoms whose images lie 11.4 Å apart. There, at one mean-value k-point, away from Γ, VASP relaxed twelve defect structures with PBEsol, and then, with r²SCAN+rVV10, the best at each charge that the defect held. A relaxation stops, often at its first step in the second functional, once it is predicted to gain under 4 meV more in the first or 8 meV in the second, and that gain is counted. One that runs out of steps may have up to 50 meV left. The size correction (after Kumagai and Oba) uses a static permittivity of 10.3.", "Only the nearest neighbours are listed, so longer bonds may be left out.", "The remaining notes are on the crystal's structure and ground state.", "The gap in r²SCAN+rVV10 is typically 20 to 30% too narrow, by our tests."], "caution": "Some of these results are doubtful; see the notes after them.", "structure": {"cell": {"a": 14.241, "b": 4.293, "c": 7.44, "beta": 100.04}, "sites": [["Sr", "4i", 0.1255, 0, 0.3804], ["Sr", "4i", 0.3714, 0, 0.129], ["Se", "2a", 0, 0, 0], ["S", "2d", 0, 0.5, 0.5], ["S", "4i", 0.2514, 0, 0.7491]], "relaxed_in": "r²SCAN+rVV10", "starting_structure": "a calculated one from the Materials Project"}, "values": {"host_band_gap_eV": 4.04, "stable_charges": [1, 0], "transition_levels": [{"charges": "+1/0", "above_valence_band_eV": null, "below_conduction_band_eV": null}]}, "ground_state": {"method": "r²SCAN+rVV10", "program": "our DFT code", "energy_above_hull_meV_per_atom": 5, "magnetic_order": "none"}, "notes_on_the_results": {"notes": ["VASP then ran DD-RSH-CAM on three of the defect's structures and on the perfect cell, with the atoms held. Those are the states that were stable in r²SCAN or might become so, and the hybrid hasn't tested any other charge. The valence-band top is the perfect cell's highest level, moved by r²SCAN's step from its k-point to the true top, and the gap of 4.0 eV is DD-RSH-CAM's by our DFT code. DD-RSH-CAM's share of exact exchange falls from 100% at short range to 23% at long range, which is the inverse of the crystal's electronic permittivity, and is half way between at 0.4 Å.", "A carrier that is widely spread in r²SCAN isn't shown to be localised in the hybrid. In so small a cell its exchange with itself and the size correction then make its level too deep, so that isn't settled.", "As the Fermi level rises through the gap, the defect's charge goes from +1 to 0. (+1/0) isn't settled, and came out 3.59 eV above the valence-band top and 0.45 eV below the conduction-band bottom. No negative state was found to be stable in the gap (though the crossing (0/−1) lies only 0.17 eV inside the conduction band).", "Counting from the valence-band top, the study from r²SCAN+rVV10's energies, in HSE06's gap of 3.3 eV, has (+1/0) not settled.", "At a charge of +1, it has 3 Sr at 2.59 to 2.70 Å, where Se had 6 Sr at 3.08 Å (of which 3 Sr are now 3.56 to 3.64 Å away), and lies 0.7 Å off the site. At a charge of 0, with one unpaired electron and 68% of the atoms' spin on three Sr and one F, it has 3 Sr at 2.43 Å, where Se had 6 Sr at 3.08 Å (of which 3 Sr are now 3.99 to 4.06 Å away), and lies 1.3 Å off the site.", "At a charge of 0 the structure wasn't relaxed in the hybrid, and may spread the electron too far in so polar a crystal, so its level may be deeper.", "At a charge of −1 the extra electrons spread widely from each of the search's usual starting structures that settled in PBEsol, whose conduction band lies too low. So four distorted starting structures were relaxed again at a k-point where that band lies 0.33 eV higher. The lowest structure that kept those electrons localised was relaxed in r²SCAN+rVV10 at the usual k-point, and kept them there too."]}, "run_times": {"this_property": ["Our DFT code, r²SCAN DFPT permittivity and Born charges with their ground state (8 atoms, 48 k-points, further k-points of its own for the field's response): 79 s on 4 vCPUs (Intel Xeon Platinum 8488C).", "Our DFT code, RPA@r²SCAN dielectric matrix at one q-point with its ground state (8 atoms, 4 k-points, 934 empty bands, 150 eV screening cutoff): 30 s on 16 vCPUs (Intel Xeon).", "Our DFT code, DD-RSH-CAM single point (8 atoms, 48 k-points): 28 s on 16 vCPUs (AMD EPYC).", "Our DFT code, r²SCAN single point, 2 runs (8 atoms): 8 s (48 k-points) and 12 s (200 k-points) on 4 vCPUs (AMD EPYC).", "Our DFT code, r²SCAN single point with band energies, 3 runs (8 atoms, 48 k-points): from 8 s (bands at 15 k-points) to 19 s (bands at 97 k-points) on 4 vCPUs (AMD EPYC), summing to 37 s.", "Our DFT code, HSE06 single point (8 atoms, 48 k-points): 23 s on 16 vCPUs (AMD EPYC).", "Our DFT code, r²SCAN single point with band energies (8 atoms, 80 k-points, bands at 4 k-points): 8 s on 4 vCPUs (AMD EPYC 9R45).", "Our DFT code, r²SCAN DFPT Γ-point phonons, permittivity and Born charges with their ground state (8 atoms, 48 k-points, further k-points of its own for the field's response): 2.2 min on 4 vCPUs (Intel Xeon Platinum 8488C).", "pydefect, finite-size charge corrections, 16 runs: 1 to 4 s each on 4 vCPUs, summing to 27 s.", "Its runs, timed or not, include those on the perfect crystal, and the semilocal search for the defect's structures."]}}